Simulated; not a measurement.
{"formula": "BiCu3O2(SeO3)2Cl", "space_group": "Pmmn", "property": "Bader charges", "method": {"name": "r²SCAN+U+rVV10 (U = 3 eV on Cu), with Bader's analysis of the density", "program": "our DFT code", "known_error": "In our tests on over 100 crystals, our DFT code's and VASP's mean charges of an element differed by 0.01 e in the median, and by about 0.3 e at most, in perchlorates, where our DFT code's match a calculation with all the electrons."}, "notes": ["A Bader charge is not an oxidation state: in a salt it's usually smaller, and in an alloy it also counts how the atoms share the space.", "Our own script averages the atoms' charges, and gives any maximum of the density on a bond between two like atoms of a non-metal or metalloid to those atoms.", "The values leave out spin–orbit coupling.", "The remaining notes are on the crystal's structure and ground state.", "In our tests on ten oxides and oxychlorides of divalent Cu, the gap in r²SCAN with a U missed measured ones by 0.4 eV on average, and was from 1.0 too narrow to 0.4 too wide.", "r²SCAN+U+rVV10 can choose the wrong magnetic order, or give one to a crystal that really has none.", "Where Cu is beyond divalent, the gap and the moments can be false: r²SCAN with a U gave both to LaCuO₃, whose films are paramagnetic metals (Wang et al., arXiv:2504.07369, 2025)."], "caution": "The crystal's structure or ground state is in some doubt; see the notes after the results.", "values": {"mean_charges_e": {"Bi": 2.09, "Cu": 1.23, "Se": 2.08, "Cl": -0.77, "O": -1.15}, "mean_basin_volumes_Å3": {"Bi": 17.3, "Cu": 10.6, "Se": 16.3, "Cl": 31.9, "O": 13.1}}, "structure": {"origin_choice": 2, "cell": {"a": 6.304, "b": 9.631, "c": 7.202}, "sites": [["Bi", "2a", 0.25, 0.25, 0.2463], ["Cu", "2a", 0.25, 0.25, 0.7924], ["Cu", "4c", 0, 0, 0], ["Se", "4e", 0.25, 0.5565, 0.6051], ["Cl", "2b", 0.25, 0.75, 0.1412], ["O", "4e", 0.25, 0.1135, 0.9903], ["O", "4e", 0.25, 0.1181, 0.5857], ["O", "8g", 0.0393, 0.5825, 0.7512]], "relaxed_in": "r²SCAN+U+rVV10 (U = 3 eV on Cu)", "starting_structure": "a measured one from the Crystallography Open Database"}, "ground_state": {"method": "r²SCAN+U+rVV10", "program": "our DFT code", "energy_above_hull_meV_per_atom": 0, "magnetic_order": "ferromagnetic", "kind_of_order_is_decided_in_this_method": false}, "notes_on_the_results": {"notes": ["The remaining notes are on the crystal's structure and ground state.", "The magnetic order is undecided, since the lowest states are too close to rank with confidence."]}, "run_times": {"this_property": ["Our DFT code, r²SCAN+U+rVV10 single point with Bader charges (30 atoms, 96 k-points, spin-polarised): 77 s on 16 vCPUs (AMD EPYC)."]}}